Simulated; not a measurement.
{"formula": "Rh2Te2BrCl", "space_group": "Cm", "property": "band gap", "method": {"name": "HSE06, without phonons or spin–orbit coupling, but for the values that name the coupling", "program": "dft", "known_error": "In our tests on 13 compounds of Ru, Rh or Os without moments, to which it gave under 2.3 eV, HSE06's gap was always wider than the measured one, by 0.35 eV on average."}, "notes": ["HSE06's band edges were sought on its k-mesh, at points where the ground state's bands lie at or near their edges, and where its own levels pointed to a narrower gap. So a place that symmetry doesn't fix is usually taken from those bands, and is only rough.", "The change that spin–orbit coupling makes to the gap is from HSE06 made self-consistent with it.", "Coordinates of k are in the reciprocal axes of the conventional cell."], "values": {"band_gap_eV": 1.5, "gap_type": "indirect, but nearly direct", "valence_top_at": "zone-boundary point k = (1, 0, −0.5)", "conduction_bottom_at": "near k = (0.37, 0.27, 0.32)", "least_direct_gap_eV": 1.53, "least_direct_gap_at": "zone-boundary point k = (1, 0, −0.5)", "band_gap_with_spin_orbit_eV": 1.45, "gap_type_with_spin_orbit": "indirect", "least_direct_gap_with_spin_orbit_eV": 1.49}, "structure": {"cell": {"a": 13.213, "b": 3.697, "c": 6.727, "beta": 117.88}, "sites": [["Rh", "2a", 0, 0, 0], ["Rh", "2a", 0.5026, 0, 0.4986], ["Te", "2a", 0.1142, 0, 0.7788], ["Te", "2a", 0.3867, 0, 0.7195], ["Br", "2a", 0.6283, 0, 0.2906], ["Cl", "2a", 0.8872, 0, 0.2185]], "relaxed_in": "r²SCAN+rVV10", "starting_structure": "a calculated one from the Open Quantum Materials Database"}, "ground_state": {"method": "r²SCAN+rVV10", "program": "dft", "energy_above_hull_meV_per_atom": 3, "band_gap_eV": 0.8, "band_gap_with_spin_orbit_eV": 0.77, "magnetic_order": "none"}, "run_times": {"this_property": ["HSE06 single point with band energies, 2 runs (6 atoms): 26 s (36 k-points, bands at 2 k-points) and 42 s (108 k-points, bands at 9 k-points) on 16 vCPUs (Intel Xeon).", "HSE06+SOC single point with band energies (6 atoms, 36 k-points, bands at 2 k-points): 2.2 min on 16 vCPUs (Intel Xeon).", "Together these used 53 vCPU-minutes."]}}